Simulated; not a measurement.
{"formula": "SrCo2Si2", "space_group": "Fddd", "property": "magnetic moments under pressure", "method": {"name": "r²SCAN, from cells of slightly less and more volume with the shape and atoms relaxed, at 0 K", "program": "dft", "known_error": "In our tests of r²SCAN on three strongly magnetic metals, the net moment's fall with pressure was within 12% of the measured one in two of them, but three times too small in YFe₂, and in 29 crystals whose d ln m/d ln V was 1 or more, another meta-GGA found no magnetic order in half, and typically differed by a factor of two in the rest."}, "notes": ["The remaining notes are on the crystal's structure and ground state.", "r²SCAN puts the magnetic metals Cr, Fe and Co too low in energy beside many of their compounds, so one that has been made can seem unstable, most of all where that element is among its competing phases."], "caution": "The crystal's structure or ground state is in some doubt; see the notes after the results.", "structure": {"origin_choice": 2, "cell": {"a": 5.887, "b": 9.882, "c": 11.672}, "sites": [["Sr", "8a", 0.125, 0.125, 0.125], ["Co", "16g", 0.125, 0.125, 0.506], ["Si", "16f", 0.125, 0.4461, 0.125]], "relaxed_in": "r²SCAN", "starting_structure": "a calculated one from the Alexandria database"}, "values": {"log_moment_slope_with_log_volume": 4.74, "hydrostatic_bulk_modulus_GPa": 95.7}, "ground_state": {"method": "r²SCAN", "program": "dft", "energy_above_hull_meV_per_atom": 20, "magnetic_order": "antiferromagnetic"}, "notes_on_the_results": {"notes": ["With 2% less and more volume (steps of 0.02 in ln V), and the shape and atoms relaxed, in the same magnetic order, the pressure changes by +2.00 and −1.83 GPa, which is a bulk modulus of 95.7 GPa. Each 1% of volume changes a by 0.61%, b by 0.33% and c by 0.06%.", "The integral of the spin density's size, which is 0.24 μB per atom, changes by −9.32% when squeezed and by +9.63% when stretched, so d ln m/d ln V is 4.74.", "The remaining notes are on the crystal's structure and ground state.", "The crystal lies 20 meV per atom above another structure of this formula, one from the Materials Project in space group I4/mmm.", "DFT often gives a metal weak moments that the real one lacks, so this one's may not be real."]}, "run_times": {"this_property": ["r²SCAN relaxation in a fixed cell, 6 runs (10 atoms, 500 k-points, spin-polarised): from 41 s (1 step) to 1.7 min (2 steps) on 16 vCPUs (Intel Xeon), summing to 7.2 min."]}}